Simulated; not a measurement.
{"formula": "ZrVSi2O7", "space_group": "C2", "property": "lattice thermal conductivity", "of": {"temperature_K": 600}, "method": {"name": "the phonons' Boltzmann equation with three-phonon, four-phonon and isotope scattering but none by spins, and wave-like tunnelling between branches, on forces from r²SCAN+U", "program": "The DFT code, phono3py 4.13 and FourPhonon 1.3, with our own scripts for the force constants", "known_error": "In our test of r²SCAN near 300 K on 7 crystals with such strongly damped phonons, it was typically a factor of 1.4 from the measured value, and mostly too low. None of those was a metal or a magnet, or held hydrogen."}, "notes": ["The crystal is taken as perfectly ordered, and any mixing of its elements on one kind of site, as in a solid solution, would usually lower the conductivity, and greatly if their masses differ widely.", "The conductivity is a mean over directions, for the perfect lattice as it is at 0 K, whether or not that survives to this temperature.", "The force constants were fitted to the forces in 70 randomly displaced supercells, with Born charges found by perturbation theory with PBEsol+U, on the crystal as relaxed in that, with a U of 2.4 eV on V.", "The forces are those of the antiferromagnetic state that was calculated, at 0 K. Heat that the spins carry is left out, and so is their scattering of phonons. That scattering would lower the lattice's part, above all where the spins are disordered. In our test at 300 K, MnF₂, MnO and MnTe, and NiO and Fe₂O₃ with a U, came out at 0.7 to 1.4 times their measured conductivities, but Cr₂O₃ at 3.4 times.", "The strongest bonds set the cubic forces' share, which says little of a loosely held atom.", "The carriers' medians are weighted by the heat that each mode carries, and that of the free path needn't be the product of the other two. These medians follow whichever modes still carry the heat, so more scattering can raise them.", "Branches are counted from the lowest at each wavevector.", "The phonons' mesh has 770 wavevectors, and a listed mode's share of the heat is that of all its equivalent wavevectors together. The modes nearest Γ also stand for the longer waves that the mesh misses, so their shares, and those of the lowest frequencies, depend on the mesh. The four-phonon rates are sampled at random, so the lifetime and share of a mode that is scattered mostly that way can be far off.", "Tunnelling between branches is in the conductivity, and is left out of the shares of the heat and of the medians.", "An element's sites are numbered in the order in which the structure lists them.", "The heat capacity and the diffusivity too are the vibrations' alone.", "Wavevectors q are in the reciprocal axes of the conventional cell. After ≡ comes the shortest equivalent one.", "The remaining notes are on the crystal's structure and ground state.", "In our tests on oxides, the gap in r²SCAN with a U missed measured ones by 0.5 eV on average, and was about as often too wide as too narrow.", "r²SCAN+U can choose the wrong magnetic order, or give one to a crystal that really has none."], "caution": "Some of these results are doubtful; see the notes after them.", "values": {"conductivity_W_per_m_K": 3.6, "conductivity_by_axis_W_per_m_K": {"a": 3.8, "b": 3.4, "c": 3.6}, "principal_conductivities_W_per_m_K": [3.4, 3.6, 3.8], "isotopically_pure_conductivity_W_per_m_K": 3.6, "conductivity_in_100_nm_grains_W_per_m_K": 2.9, "conductivity_by_axis_within_one_100_nm_grain_W_per_m_K": {"a": 3.2, "b": 2.6, "c": 2.9}, "frequency_below_which_heat_is_carried_in_100_nm_grains_cm-1": {"50%": 87, "90%": 337}, "percent_of_heat_by_the_lowest_three_branches_in_100_nm_grains": 69, "lattice_thermal_diffusivity_mm2_per_s": 1.2, "isochoric_heat_capacity_MJ_per_m3_K": 3.1, "heat_carriers": {"median_free_path_nm": 18, "median_speed_km_per_s": 3.7, "median_lifetime_ps": 4.4, "percent_of_heat_capacity_that_carries_half_the_heat": 0.58}, "frequency_below_which_heat_is_carried_cm-1": {"50%": 72, "90%": 303}, "percent_of_heat_by_frequency_cm-1": {"0 to 50": 26, "50 to 100": 40, "100 to 150": 10, "150 to 200": 7, "200 to 250": 4, "250 to 300": 2, "300 to 350": 3, "350 to 400": 1, "400 to 450": 1, "450 to 500": 1, "over 500": 4}, "percent_of_heat_by_branch": {"1": 36, "2": 28, "3": 12, "4": 2, "5": 3, "6": 2, "7 to 33": 17}, "modes_that_carry_the_most_heat": [{"branch": 1, "at": "q = (0, 1/5, 1/11)", "equivalent_wavevectors": 4, "frequency_cm-1": 34, "speed_km_per_s": 3.5, "lifetime_ps": 37, "percent_of_heat": 4.0}, {"branch": 1, "at": "q = (1/7, 1/5, 0)", "equivalent_wavevectors": 4, "frequency_cm-1": 41, "speed_km_per_s": 4.0, "lifetime_ps": 23, "percent_of_heat": 3.3}, {"branch": 3, "at": "q = (0, 0, 1/11)", "equivalent_wavevectors": 2, "frequency_cm-1": 51, "speed_km_per_s": 7.7, "lifetime_ps": 11, "percent_of_heat": 2.8}, {"branch": 2, "at": "q = (0, 1/5, 0)", "equivalent_wavevectors": 2, "frequency_cm-1": 40, "speed_km_per_s": 5.1, "lifetime_ps": 15, "percent_of_heat": 2.2}, {"branch": 1, "at": "q = (1/7, 1/5, −1/11)", "equivalent_wavevectors": 4, "frequency_cm-1": 51, "speed_km_per_s": 5.0, "lifetime_ps": 10, "percent_of_heat": 2.2}, {"branch": 1, "at": "q = (0, 1/5, 0)", "equivalent_wavevectors": 2, "frequency_cm-1": 30, "speed_km_per_s": 3.9, "lifetime_ps": 25, "percent_of_heat": 2.1}, {"branch": 2, "at": "q = (1/7, 0, −1/11)", "equivalent_wavevectors": 2, "frequency_cm-1": 34, "speed_km_per_s": 3.7, "lifetime_ps": 32, "percent_of_heat": 2.1}, {"branch": 2, "at": "q = (0, 0, 1/11)", "equivalent_wavevectors": 2, "frequency_cm-1": 33, "speed_km_per_s": 4.7, "lifetime_ps": 22, "percent_of_heat": 2.1}], "heat_capacity_weighted_anharmonic_linewidth_percent_of_frequency": 4.5, "cubic_forces_at_classical_thermal_displacements_percent_of_harmonic": 20, "four_phonon_percent_of_heat_carrying_phonons_scattering": 23, "tunnelling_percent_of_conductivity": 17}, "structure": {"cell": {"a": 6.561, "b": 8.528, "c": 4.719, "beta": 102.06}, "sites": [["Zr", "2a", 0, 0, 0], ["V", "2a", 0, 0.3752, 0], ["Si", "4c", 0.222, 0.6867, 0.4086], ["O", "2b", 0, 0.6827, 0.5], ["O", "4c", 0.112, 0.1853, 0.2823], ["O", "4c", 0.227, 0.8448, 0.2134], ["O", "4c", 0.2462, 0.5317, 0.2172]], "relaxed_in": "r²SCAN+U (U = 1 eV on V)", "starting_structure": "a calculated one from the Open Quantum Materials Database"}, "ground_state": {"method": "r²SCAN+U", "program": "dft", "energy_above_hull_meV_per_atom": 53, "magnetic_order": "antiferromagnetic"}, "notes_on_the_results": {"notes": ["The direction of the lowest principal value lies along b.", "The conductivity would be 37% higher without four-phonon scattering, and unchanged in the relaxation-time approximation.", "Our own correction for the longest sound waves, which phono3py's mesh samples poorly, gives 13% of the conductivity.", "The grains' walls are taken to scatter every phonon. The conductivity in grains includes 0.63 W/(m K) of tunnelling, which was calculated again with the walls' scattering added to the modes' widths. The values by axis within one grain include tunnelling.", "Tunnelling isn't calculated again for the mean values without four-phonon scattering and with one isotope of each element, but is held at 0.63 W/(m K).", "By the fitted force constants, the lowest optical mode at Γ is 140 cm⁻¹, moving the atoms mostly along b, with 88% of its kinetic energy on O (67% on O1 and 12% on O3); and the lowest mode of the waves that double the cell, at q = (1, 0, 1/2) ≡ (0, 1, 1/2), is 67 cm⁻¹, with 62% of its kinetic energy on O (37% on O1 and 16% on O3), 17% on Zr and 11% on V. A mode can be low because its atoms are heavy, so these shares needn't show which atom is held most loosely.", "At 600 K its phonons are strongly damped. Heat then also shifts their frequencies, which is left out, and can change the value by a third or more.", "A separate calculation of its harmonic spectrum, by frozen waves, found no imaginary mode at its own wavevectors."]}, "run_times": {"this_property": ["Drawing of randomly displaced supercells: 2 s on 4 vCPUs (AMD EPYC).", "r²SCAN+U single point, 74 runs (spin-polarised): from 11 s (66 atoms, 4 k-points) to 57 s (110 atoms, 2×2×2 k-mesh) on 16 vCPUs, summing to 31 min.", "PBEsol+U single point (22 atoms, 36 k-points, spin-polarised): 22 s on 4 vCPUs (AMD EPYC).", "PBEsol+U single point (22 atoms, 144 k-points, spin-polarised): 23 s on 16 vCPUs (AMD EPYC).", "PBEsol+U relaxation (22 atoms, 36 k-points, spin-polarised, 6 steps): 17 s on 16 vCPUs (AMD EPYC).", "PBEsol+U single point with band energies, 2 runs (22 atoms, 144 k-points, spin-polarised): 23 s (bands at 15 k-points) and 36 s (bands at 107 k-points) on 16 vCPUs (AMD EPYC).", "PBEsol+U DFPT permittivity and Born charges with their ground state (22 atoms, 60 k-points, further k-points of its own for the field's response, spin-polarised): 52 s on 16 vCPUs (AMD EPYC).", "phono3py and FourPhonon, phonon Boltzmann transport with three-phonon scattering and randomly sampled four-phonon processes, after a fit of force constants to given forces (11 atoms, 770 three-phonon q-points): 5.7 min on 16 vCPUs (Intel Xeon).", "Together these used 10 vCPU-hours."]}}